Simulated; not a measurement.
{"formula": "Rb3CdPu2O9", "space_group": "Cm", "property": "refractive index and optical absorption", "method": {"name": "r²SCAN by independent particles, moved to HSE06's gap, without excitons, local fields, phonons or spin–orbit coupling", "program": "dft", "known_error": "We have no test on magnets, and in our tests on 54 other crystals with direct gaps over 1.2 eV, it missed the refractive index measured below the gap by 3% on average."}, "notes": ["Spin–orbit coupling, which is left out, splits a partly filled f shell, and may change the gap and this spectrum markedly.", "The onsets share the error of HSE06's gap. We have no test on such magnets, and in our tests on four magnetic dioxides of actinides HSE06 missed the measured gap by 0.3 eV on average.", "The remaining notes are on the crystal's structure and ground state.", "A partly filled 5f shell has several states in r²SCAN, and a calculation can end in one that is up to 0.1 eV per atom above the lowest, with another gap and another ranking of the magnetic orders. An order of the 5f electrons can distort a crystal far more here than it really does: in our tests it strained a cubic one by 3.5%.", "r²SCAN puts the filled 5f levels of plutonium too high and the empty ones too low, so the real gap may be much wider than r²SCAN's, as it was by 1.5 to 2 eV in our tests of three dioxides.", "With spin–orbit coupling a gap in r²SCAN is usually too narrow, so it needn't be nearer the real one than the gap without.", "r²SCAN can choose the wrong magnetic order, or give one to a crystal that really has none."], "caution": "Some of these results are doubtful; see the notes after them.", "structure": {"cell": {"a": 10.497, "b": 6.042, "c": 7.439, "beta": 90.56}, "sites": [["Rb", "2a", 0, 0, 0], ["Rb", "2a", 0.3314, 0, 0.656], ["Rb", "2a", 0.6647, 0, 0.3424], ["Cd", "2a", 0.0023, 0, 0.4963], ["Pu", "2a", 0.33, 0, 0.167], ["Pu", "2a", 0.6663, 0, 0.8344], ["O", "2a", 0.1699, 0, 0.3158], ["O", "2a", 0.5169, 0, 0.9912], ["O", "2a", 0.8148, 0, 0.6858], ["O", "4b", 0.087, 0.2683, 0.6837], ["O", "4b", 0.253, 0.2492, 0.9975], ["O", "4b", 0.4062, 0.231, 0.3163]], "relaxed_in": "r²SCAN", "starting_structure": "a calculated one from the Alexandria database"}, "values": {"refractive_index_at_long_wavelengths": 2.22, "electronic_permittivity": 4.94, "refractive_index_at_589_nm": 2.39, "refractive_index_at_589_nm_by_polarisation": {"at 21° from a": 2.32, "along b": 2.41, "at 22° from c": 2.43}, "birefringence_at_long_wavelengths": 0.083, "birefringence_at_589_nm": 0.108, "abbe_number": null, "onset_of_direct_absorption_at_1_per_μm_eV": 2.4, "onset_above_band_gap_eV": 0.02, "onset_of_direct_absorption_at_10_per_μm_eV": 3.48, "direct_absorption_at_589_nm_per_μm": 0, "efficiency_of_an_ideal_solar_cell_0.5_μm_thick_by_direct_absorption_percent": 13.9}, "ground_state": {"method": "r²SCAN", "program": "dft", "energy_above_hull_meV_per_atom": 44, "magnetic_order": "antiferromagnetic"}, "notes_on_the_results": {"notes": ["Every transition is moved up by 1.58 eV, which makes the least direct gap 2.40 eV, as in HSE06. That is also its band gap, to within 0.02 eV.", "The transition across r²SCAN's least direct gap is forbidden or nearly so: its Kane energy 2|p|²/m is under 0.01 eV. No transition at that point up to 3.0 eV higher has a mean Kane energy of 1 eV.", "Some polarisation reaches 1 per μm at 2.40 eV, and at 2.58 eV all of them do, a spread of 0.19 eV. The first polarisation lies along b and the last at 32° from a, 90° apart.", "Up to 9 eV, the mean ε₂, smoothed by 0.1 eV, has peaks of 0.97 at 2.9 eV, 4.9 at 3.9 eV and 5.3 at 6.3 eV.", "The mean index rises by 0.1934 from 656 to 486 nm, for an Abbe number of 7.2, which doesn't count, since the crystal absorbs at or near those wavelengths.", "Sunlight (AM1.5G) offers 7.8 mA/cm² above the band gap of 2.38 eV, of which a film 500 nm thick on a mirror, with no reflection at its front, absorbs 7.3. With only the radiative loss of a perfect absorber with that gap, a film's efficiency would be 13.9%. That is as uncertain as the absorption near the edge.", "The shift exceeds the gap that it corrects, so the strength of the absorption near the edge is uncertain. Where that absorption is strong, the index is uncertain too, even at long wavelengths. In a magnet one shift for all transitions is crude, and those within an ion's own shell, which colour many such crystals, are missing. With Pu, spin–orbit coupling could lower the edge by anything from almost nothing to about 1.2 eV, and no value from this spectrum is corrected for that. If p, d or f levels of Pu form a band edge, spin–orbit coupling mixes them, which can brighten a weak or forbidden transition, though not one that parity forbids, and can shrink the spread between polarisations. r²SCAN misplaces the f levels of Pu, so the transitions from or to them are unreliable.", "The remaining notes are on the crystal's structure and ground state.", "The crystal's relaxation began in space group P-3m1 with 15 atoms in the primitive cell, and didn't keep that symmetry.", "The ground state's moments on plutonium are the spins alone, without the orbital moments that spin–orbit coupling brings. The real moments on plutonium, and their order, may be quite different, or they may vanish.", "The ground state's band edges weren't searched for again with spin–orbit coupling, so its gap with that may be too wide."]}, "run_times": {"this_property": ["HSE06 single point with band energies (30 atoms, 24 k-points, bands at 4 k-points, spin-polarised): 39 min on 16 vCPUs (Intel Xeon).", "PBEsol+U single point, 2 runs (30 atoms, 9 k-points, spin-polarised): 71 to 77 s each on 4 vCPUs (Intel Xeon).", "PBEsol+U search for the lowest filling of the orbitals (30 atoms, 9 k-points, spin-polarised, light settings): 12 min on 4 vCPUs (Intel Xeon).", "HSE06 single point (30 atoms, 24 k-points, spin-polarised): 24 min on 16 vCPUs (Intel Xeon).", "r²SCAN single point with independent-particle optics, 2 runs (30 atoms, 72 k-points, spin-polarised): 1.9 min (1 k-point for the optics, 88 empty bands) and 57 min (145 empty bands, k·p interpolation between the k-points) on 16 vCPUs (Intel Xeon).", "Together these used 34 vCPU-hours."]}}